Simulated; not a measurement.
{"formula": "LiVO(PO4)·2H2O", "space_group": "Cmce", "property": "effective masses", "method": {"name": "r²SCAN+U without spin–orbit coupling or phonons, as the bare bands' conductivity masses, averaged over each edge's carriers at 300 K", "program": "The DFT code and BoltzTraP2 26.3.1"}, "notes": ["A carrier's mass is the harmonic mean over directions.", "The distance to the next band is the least at one k-point, among the states within 0.1 eV of the edge.", "A density-of-states mass is that of one band with both spins which would hold as many carriers.", "The moments are held in their order, which a real crystal may have lost at 300 K. Another order, even of nearly the same energy, can halve or double a heavy mass.", "Values are capped at 50 mₑ. A heavier mass is only rough, and the interpolation's noise can make it far too light.", "These masses can depend strongly on the U, and with the same U two codes differed by a quarter in one of our tests. Real carriers in such a crystal may hop as small polarons, which are left out.", "Coordinates of k are in the reciprocal axes of the conventional cell.", "The remaining notes are on the crystal's structure and ground state.", "r²SCAN+U can choose the wrong magnetic order, or give one to a crystal that really has none.", "A U can give moments to a compound with one d electron that really has none, as it does the metal SrVO₃, and VO₂, whose ions really pair."], "caution": "Some of these results are doubtful; see the notes after them.", "structure": {"cell": {"a": 8.984, "b": 8.997, "c": 12.684}, "sites": [["Li", "8f", 0, 0.1211, 0.0662], ["V", "8f", 0, 0.1206, 0.7092], ["H", "16g", 0.0835, 0.1472, 0.4632], ["H", "16g", 0.2278, 0.0177, 0.939], ["P", "8e", 0.25, 0.1262, 0.25], ["O", "8d", 0.1638, 0, 0], ["O", "8f", 0, 0.1056, 0.8337], ["O", "8f", 0, 0.1675, 0.5096], ["O", "16g", 0.1485, 0.2202, 0.1794], ["O", "16g", 0.1574, 0.0293, 0.327]], "relaxed_in": "r²SCAN+U (U = 1 eV on V)", "starting_structure": "a measured one from the Crystallography Open Database"}, "values": {"electron_mass_mₑ": 7.8, "electron_masses_by_direction_mₑ": {"along a": 4.7, "along b": 6.3, "along c": "over 50"}, "electron_density_of_states_mass_mₑ": 5.9, "effective_density_of_conduction_states_at_300_K_per_cm3": 3.6e+20, "conduction_bottom_at": "zone-boundary point k = (0, 1, 0)", "distance_to_the_next_conduction_band_of_its_spin_eV": 0.0, "distance_to_the_conduction_bottom_of_the_other_spin_eV": 0.73, "hole_mass_mₑ": 4.8, "hole_masses_by_direction_mₑ": {"along b": 3.2, "along a": 3.3, "along c": "over 50"}, "hole_density_of_states_mass_mₑ": 4.4, "effective_density_of_valence_states_at_300_K_per_cm3": 2.3e+20, "valence_top_at": "Γ", "distance_to_the_next_valence_band_of_its_spin_eV": 0.0, "distance_to_the_valence_top_of_the_other_spin_eV": 1.53}, "ground_state": {"method": "r²SCAN+U", "program": "dft", "energy_above_hull_meV_per_atom": 16, "magnetic_order": "ferromagnetic", "kind_of_order_is_decided_in_this_method": false}, "notes_on_the_results": {"notes": ["Electrons, whose edge lies at the zone-boundary point k = (0, 1, 0): 4.72 mₑ along a, 6.35 along b and 64 along c, with a harmonic mean of 7.79. Their density-of-states mass, that of one band with both spins which would hold as many carriers as all their valleys do, is 5.86 mₑ. At the edge's own wavevector, the next band of its spin lies 0.02 eV higher. Among the states within 0.1 eV of the edge, that vertical distance falls to zero. The other spin's edge lies about 0.73 eV higher.", "Holes, whose edge lies at Γ: 3.16 mₑ along b, 3.27 along a and 430 along c, with a harmonic mean of 4.80. Their density-of-states mass, that of one band with both spins which would hold as many carriers as all their valleys do, is 4.37 mₑ. At the edge's own wavevector, the next band of its spin lies 0.01 eV lower. Among the states within 0.1 eV of the edge, that vertical distance falls to zero. The other spin's edge lies about 1.53 eV lower.", "The gap of these bands, 2.21 eV, is well under HSE06's, 3.90, but HSE06 can overstate the gaps of such compounds, so either may be the nearer.", "The remaining notes are on the crystal's structure and ground state.", "The magnetic order is undecided, since the lowest states are too close to rank with confidence.", "The gap depends on the order: in r²SCAN+U and on the same k-points, another state, with opposed spins and no net moment, has a gap that is 0.28 eV wider."], "on_the_method": {"known_error": "We have no test on magnets or on bands as narrow as its electrons' and holes', whose masses depend strongly on the functional and the U, and whose real carriers often hop as small polarons."}}, "run_times": {"this_property": ["r²SCAN+U single point with band energies, 4 runs (56 atoms, 72 k-points, spin-polarised): from 34 s (bands at 27 k-points) to 3.9 min (bands at 320 k-points) on 16 vCPUs (AMD EPYC), summing to 9.2 min.", "BoltzTraP2, band interpolation and Boltzmann transport (56 atoms, 12 bands, 146 irreducible k-points): 5 s on 4 vCPUs (AMD EPYC).", "Together these used 2.5 vCPU-hours."]}}